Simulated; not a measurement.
{"material": "amorphous Si₇₃B₂₇ oxide", "family": "silicate glasses and oxynitrides", "design": {"base": "Si", "second": "B", "second_percent": 27, "third": null, "third_percent": 0, "fourth": null, "fourth_percent": 0, "nitrogen": 0}, "nominal_atomic_percent": {"B": 9.42, "O": 65.1, "Si": 25.48}, "method": "One cell of this glass, which learned potentials quenched from the melt and DFT then relaxed. One cell's values scatter about the glass's. Springs kept the hot anions from pairing. So fast a quench leaves more disorder than a real glass has, and the composition may really crystallise or unmix. VASP then calculated the cells in r²SCAN+rVV10 at one k-point, without spin. A cell counts as relaxed if no force is over 0.15 eV/Å. A learned potential proposes how the ions follow a strain or a field, and directions in which it slides are pinned. That can leave one cell's modulus a fifth too high. The moduli are Voigt's averages, an upper bound. Neighbours are counted within 1.32 times the cation's usual distance to its three nearest anions, and their means are over the cations. The mean bond length averages each kind of bond's median. The formation energy is from the elements' crystals and molecules, whose runs had their own cutoff and k-meshes, with no correction. The electrons' responses are plain r²SCAN's. The spectrum is of independent electrons on a finer mesh, with the empty bands raised by HSE06's shift. Tauc's line is fitted where α is 30,000 to 200,000 per cm, and no gap is given where it ends well below the cells' lowest transitions. The index is at 633 nm, from ε∞ in a finite field, with that spectrum's dispersion.", "check_against_measurements": {"summary": "Against measurements on dense films and bulk glasses of oxides and oxynitrides, this method's mean error, and its root-mean-square error in a change, were: density 1% low and 5% (45 cases); Young's modulus 18% low and 21% (29 cases); index 1% high and 3% (34 cases); dielectric constant κ 3% low and 37% (76 cases); Tauc gap 13% low and 23% (31 cases, and 1 with no value). Over amorphous materials of all sorts, they were 1% high and 2% for 50 bond lengths, and 1% high and 13% for 53 coordination numbers. No formation energy or thermal conductivity was compared.", "properties": {"density": {"bar": "met", "least_change_taken_as_resolved": "12%"}, "Young's modulus": {"bar": "missed, with an error in a change of 21% (23% among films), against a bar of 11% and 64% for predicting no change", "least_change_taken_as_resolved": "26%"}, "refractive index": {"bar": "missed, with an error in a change of 4.1% among films, against a bar of 3.5% and 19% for predicting no change", "least_change_taken_as_resolved": "7%"}, "dielectric constant κ": {"bar": "missed, with an error in a change of 37% (45% among films), against a bar of 15% and 90% for predicting no change", "least_change_taken_as_resolved": "57%"}, "Tauc gap": {"bar": "missed, with an error in a change of 23%, against a bar of 9% and 39% for predicting no change", "least_change_taken_as_resolved": "26%"}, "mean bond length": {"bar": "missed, with an error in a change of 2.7% among films, against a bar of 2% and 22% for predicting no change", "least_change_taken_as_resolved": "4%"}, "mean coordination number": {"bar": "missed, with an error in a change of 13% (15% among films), against a bar of 10% and 69% for predicting no change", "least_change_taken_as_resolved": "17%"}}}, "atoms_in_the_cell": {"B": 8, "O": 64, "Si": 26}, "density_g_per_cm3": 1.994, "youngs_modulus_gpa": 38.598, "mean_coordination": 3.735, "mean_bond_length_angstrom": 1.575, "formation_energy_ev_per_atom": -2.838, "static_dielectric_constant": 3.384, "refractive_index": 1.43, "tauc_gap_ev": 8.253, "bulk_modulus_gpa": 22.243, "shear_modulus_gpa": 15.939, "electronic_dielectric_constant": 2.025, "hse06_gap_between_levels_at_gamma_ev": 7.272, "failures": [], "structure_from_the_learned_potential": {"cubic_cell_side_angstrom": 11.499, "positions_angstrom": {"B": [[8.303, 1.91, 1.311], [9.201, 3.945, 5.194], [1.039, 2.05, 3.062], [7.143, 11.446, 0.054], [10.816, 9.802, 3.179], [4.932, 2.524, 3.945], [10.026, 9.964, 7.31], [4.375, 9.007, 3.736]], "O": [[11.113, 0.749, 0.823], [0.289, 10.085, 2.304], [5.586, 9.92, 9.074], [3.654, 10.385, 7.136], [10.203, 3.143, 4.764], [4.734, 2.524, 10.77], [0.148, 2.802, 2.352], [2.225, 8.277, 6.879], [9.646, 10.539, 3.418], [7.901, 6.022, 11.341], [1.737, 10.842, 0.312], [11.354, 1.165, 6.051], [7.5, 4.934, 2.22], [11.129, 10.673, 7.648], [3.36, 9.143, 4.642], [0.465, 3.641, 6.584], [6.005, 6.99, 5.32], [7.505, 2.277, 2.357], [1.604, 8.257, 11.343], [6.538, 1.273, 9.149], [6.076, 7.006, 1.584], [1.537, 5.887, 7.245], [1.528, 5.562, 11.211], [0.306, 3.123, 11.314], [9.532, 9.126, 8.259], [4.283, 1.557, 4.295], [9.467, 10.07, 6.078], [8.054, 0.782, 0.595], [7.998, 3.888, 4.547], [10.392, 5.227, 11.05], [5.638, 3.566, 3.568], [9.339, 4.804, 6.265], [5.662, 9.283, 4.138], [10.791, 8.714, 4.056], [11.299, 9.729, 10.27], [9.38, 2.69, 0.976], [5.168, 7.472, 7.746], [8.047, 3.172, 7.707], [5.61, 4.776, 0.396], [1.441, 10.539, 5.724], [6.751, 9.152, 6.682], [5.347, 3.007, 7.709], [3.708, 6.904, 0.372], [6.978, 5.567, 7.28], [3.962, 0.544, 9.333], [5.319, 8.91, 0.028], [2.72, 3.586, 7.844], [7.054, 8.151, 9.421], [4.43, 4.773, 9.428], [2.334, 9.985, 9.421], [1.578, 0.893, 2.549], [4.436, 5.231, 6.728], [9.719, 7.598, 10.323], [7.554, 10.232, 11.074], [6.791, 3.772, 9.814], [2.655, 7.044, 9.315], [0.237, 7.745, 8.586], [0.486, 4.374, 9.089], [1.799, 0.554, 7.853], [8.999, 5.473, 8.871], [1.284, 2.462, 4.338], [5.797, 0.246, 11.392], [8.09, 8.491, 4.525], [4.125, 8.583, 2.449]], "Si": [[1.371, 9.722, 10.7], [6.811, 5.703, 0.983], [8.365, 4.793, 7.56], [5.347, 4.002, 10.529], [0.699, 0.023, 6.784], [10.963, 2.353, 0.949], [7.232, 3.662, 3.157], [0.812, 11.396, 1.509], [6.15, 8.699, 8.122], [2.393, 6.912, 10.921], [0.097, 2.63, 5.424], [1.305, 4.37, 7.709], [5.221, 1.1, 10.141], [3.0, 11.116, 8.454], [4.773, 7.865, 1.139], [6.614, 8.499, 5.175], [1.688, 7.289, 8.02], [9.197, 6.076, 10.372], [4.212, 4.149, 7.921], [0.33, 4.603, 10.671], [6.732, 2.757, 8.534], [9.397, 9.415, 4.62], [6.394, 9.308, 10.404], [10.581, 8.571, 9.384], [5.644, 6.29, 6.739], [2.713, 9.575, 6.056]]}}, "structure_relaxed_by_dft": {"cubic_cell_side_angstrom": 11.53, "positions_angstrom": {"B": [[8.304, 1.901, 1.313], [9.234, 3.976, 5.234], [0.963, 2.057, 3.035], [7.124, 11.459, 0.048], [10.824, 9.844, 3.145], [4.907, 2.864, 4.365], [10.079, 9.972, 7.314], [4.374, 8.967, 3.751]], "O": [[11.123, 0.754, 0.754], [0.248, 10.137, 2.255], [5.585, 9.915, 9.09], [3.664, 10.37, 7.12], [10.218, 3.142, 4.824], [4.752, 2.529, 10.738], [0.026, 2.772, 2.345], [2.191, 8.282, 6.891], [9.658, 10.593, 3.423], [7.932, 6.026, 11.375], [1.737, 10.883, 0.28], [11.399, 1.141, 6.033], [7.519, 4.912, 2.211], [11.199, 10.666, 7.632], [3.349, 9.091, 4.649], [0.502, 3.602, 6.61], [6.055, 6.98, 5.336], [7.594, 2.278, 2.423], [1.653, 8.295, 11.346], [6.583, 1.267, 9.166], [6.097, 6.994, 1.573], [1.542, 5.876, 7.266], [1.533, 5.589, 11.215], [0.307, 3.151, 11.356], [9.579, 9.148, 8.276], [4.178, 2.206, 5.084], [9.513, 10.071, 6.081], [7.996, 0.764, 0.64], [8.033, 3.939, 4.575], [10.433, 5.254, 11.066], [5.679, 3.584, 3.593], [9.379, 4.842, 6.302], [5.648, 9.27, 4.181], [10.799, 8.745, 4.02], [11.35, 9.743, 10.28], [9.356, 2.673, 0.876], [5.175, 7.474, 7.75], [8.1, 3.189, 7.737], [5.638, 4.764, 0.379], [1.457, 10.546, 5.699], [6.78, 9.141, 6.704], [5.401, 3.019, 7.743], [3.728, 6.895, 0.352], [7.008, 5.578, 7.319], [3.994, 0.541, 9.289], [5.327, 8.907, 0.028], [2.75, 3.594, 7.889], [7.064, 8.145, 9.446], [4.487, 4.803, 9.422], [2.352, 10.021, 9.417], [1.535, 0.916, 2.503], [4.474, 5.22, 6.72], [9.741, 7.628, 10.358], [7.545, 10.243, 11.1], [6.84, 3.766, 9.845], [2.673, 7.058, 9.32], [0.235, 7.729, 8.629], [0.494, 4.365, 9.108], [1.824, 0.54, 7.825], [9.032, 5.504, 8.903], [1.237, 2.476, 4.302], [5.781, 0.227, 11.374], [8.104, 8.535, 4.514], [4.153, 8.552, 2.456]], "Si": [[1.395, 9.754, 10.698], [6.837, 5.689, 0.976], [8.404, 4.814, 7.596], [5.381, 4.01, 10.529], [0.72, 0.003, 6.764], [10.941, 2.357, 0.9], [7.272, 3.667, 3.191], [0.787, 11.44, 1.456], [6.162, 8.694, 8.143], [2.414, 6.929, 10.929], [0.096, 2.622, 5.436], [1.327, 4.354, 7.733], [5.236, 1.096, 10.122], [3.023, 11.134, 8.431], [4.79, 7.849, 1.132], [6.639, 8.5, 5.192], [1.682, 7.283, 8.037], [9.227, 6.099, 10.406], [4.248, 4.144, 7.924], [0.336, 4.62, 10.687], [6.786, 2.755, 8.559], [9.419, 9.452, 4.614], [6.396, 9.307, 10.426], [10.615, 8.582, 9.409], [5.676, 6.286, 6.756], [2.705, 9.559, 6.053]]}}, "run_times": ["melt and quench on the learned potential PET-MAD-S 1.6 (with VASP's single points, to correct its pressure) (103 atoms): 7,369 s on 4 vCPUs (AMD EPYC).", "r²SCAN+rVV10 relaxation in VASP, 6 runs (98 to 103 atoms): 267 to 592 s each on 16 vCPUs (AMD EPYC, Intel Xeon).", "r²SCAN response to a field in VASP, 4 runs (98 to 103 atoms): 655 to 1,531 s each on 16 vCPUs (AMD EPYC, Intel Xeon).", "r²SCAN response to a field in VASP (again, by damped steps, as the Born charges had missed their sum rule), 3 runs (98 to 103 atoms): 1,503 to 2,003 s each on 16 vCPUs (AMD EPYC, Intel Xeon).", "r²SCAN+rVV10 force constants in VASP, 4 runs (98 to 103 atoms): 392 to 739 s each on 16 vCPUs (AMD EPYC, Intel Xeon).", "r²SCAN+rVV10 elastic constants in VASP, 6 runs (98 to 103 atoms): 740 to 1,042 s each on 16 vCPUs (AMD EPYC, Intel Xeon).", "HSE06 levels in VASP, 4 runs (98 to 103 atoms): 130 to 225 s each on 16 vCPUs (AMD EPYC).", "r²SCAN optical spectrum in VASP, 4 runs (98 to 103 atoms): 430 to 717 s each on 16 vCPUs (AMD EPYC, Intel Xeon).", "melt and quench on the learned potential PET-MAD-S 1.6, 5 runs (98 to 103 atoms): 2,999 to 7,600 s each on 4 vCPUs (AMD EPYC, Intel Xeon)."]}